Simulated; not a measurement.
{"material": "Bi(0001) on Mo₅Si₃(101) (W₅Si₃ structure)", "family": "metal films on silicides and a germanide", "design": {"metal": "Bi(0001)", "substrate": "Mo5Si3(101)"}, "interface": "Bi(0001) on Mo₅Si₃(101) (W₅Si₃ structure)", "metal_structure": "α-arsenic", "model": "A clean film on a clean face, at 0 K. It is strained to a common cell with at least six of its atoms to a layer, and never to a smaller one or a multiple of that, even where the two lattices match, so it usually meets the face at many different sites. The work of adhesion is the work to part them, or twice the metal's surface energy if that is less. The contact angle follows from it by the Young–Dupré equation.", "method": "r²SCAN+rVV10 with PAW at 450 eV, in the DFT code. The learned potential PET-MAD searched for the face's reconstruction and the film's placing, and DFT relaxed the lowest that it found, with the ceramic's lower half held and the film's outer layers rigid. There is no dipole correction. Each material's crystal and surface energy, and an insulator's band edges, were calculated once beforehand, and aren't among this design's timed runs.", "check_against_measurements": {"summary": "No measurement of wetting was found for these crystals, so the values are unchecked. On insulating oxides and halides, the same method's changes were 0.73 J/m² off, against 0.84 for predicting none.", "properties": {}}, "warnings": ["To fit the cell, the film is strained by over 7% in one direction, far more than a thick film would hold. The work to part is that strained film's, while the metal's surface energy, which sets the contact angle and caps the work of adhesion, is the unstrained one.", "There is no spin–orbit coupling, which weakens the bonds of metallic bismuth, and lowers the conduction edge of a compound of lead or bismuth."], "caution": "Some of these results are doubtful; see the notes after them.", "work_of_adhesion_J_per_m2": 0.62, "work_to_part_J_per_m2": 1.79, "work_to_part_before_sides_relax_J_per_m2": 2.73, "work_to_part_by_PET_MAD_J_per_m2": 1.44, "given_back_as_sides_relax_J_per_m2": {"film": 0.76, "ceramic": 0.19}, "contact_angle_degrees": 0, "metal_surface_energy_J_per_m2": 0.31, "ceramic_surface_energy_mean_of_both_faces_J_per_m2": 2.74, "first_layer_above_highest_ceramic_atom_angstrom": 1.84, "first_layer_to_nearest_ceramic_atom": {"Bi–Mo": {"least_angstrom": 2.77, "mean_angstrom": 2.86, "film_atoms": 6, "film_atoms_near_the_least": 6, "near_means_within_angstrom": 0.35}, "Bi–Si": {"least_angstrom": 2.87, "mean_angstrom": 3.26, "film_atoms": 6, "film_atoms_near_the_least": 2, "near_means_within_angstrom": 0.35}}, "in_the_top_angstrom_of_a_cell_of_the_bare_face": "4 Mo and 3 Si", "area_angstrom2": 103.9, "film_principal_strains": [0.0846, -0.0978], "angle_as_laid_between_film_shortest_in_plane_bond_and_face_shortest_repeat_degrees": 0.0, "k_mesh": [4, 2, 1], "crystals": ["Mo₅Si₃ is indexed in I4/mcm, with a = 9.626 Å, c = 4.884 Å, as DFT relaxed it. It started from the Crystallography Open Database's entry 1537674, which PET-MAD relaxed first.", "Bi is indexed in R-3m, with a = 4.521 Å, c = 12.034 Å, as DFT relaxed it. It started from the Crystallography Open Database's entry 9009658, which PET-MAD relaxed first."], "structure_relaxed_by_PET_MAD": {"cell_angstrom": [[7.231, 0.0, 0.0], [-1.649, 14.369, 0.0], [0.0, 0.0, 31.088]], "elements": ["Mo", "Mo", "Si", "Si", "Mo", "Mo", "Mo", "Mo", "Si", "Si", "Mo", "Mo", "Si", "Si", "Mo", "Mo", "Mo", "Mo", "Si", "Si", "Mo", "Mo", "Mo", "Mo", "Si", "Si", "Mo", "Mo", "Si", "Si", "Mo", "Mo", "Mo", "Mo", "Si", "Si", "Mo", "Mo", "Mo", "Mo", "Si", "Si", "Mo", "Mo", "Si", "Si", "Mo", "Mo", "Mo", "Mo", "Si", "Si", "Mo", "Mo", "Mo", "Mo", "Si", "Si", "Mo", "Mo", "Si", "Si", "Mo", "Mo", "Bi", "Bi", "Bi", "Bi", "Bi", "Bi", "Bi", "Bi", "Bi", "Bi", "Bi", "Bi", "Bi", "Bi", "Bi", "Bi", "Bi", "Bi", "Bi", "Bi", "Bi", "Bi", "Bi", "Bi", "Bi", "Bi", "Bi", "Bi", "Bi", "Bi", "Bi", "Bi", "Bi", "Bi", "Bi", "Bi"], "positions_angstrom": [[0.215, 2.797, 5.5], [-0.61, 9.981, 5.5], [3.582, 5.387, 5.701], [2.758, 12.571, 5.701], [5.658, 6.907, 6.023], [4.833, 14.091, 6.023], [1.06, 5.315, 5.846], [0.235, 12.499, 5.846], [5.086, 1.884, 5.702], [4.262, 9.068, 5.702], [2.802, 2.996, 6.24], [1.978, 10.18, 6.24], [1.584, 0.743, 6.118], [0.76, 7.928, 6.118], [5.663, 4.274, 6.687], [4.839, 11.458, 6.687], [3.82, 0.226, 7.247], [2.996, 7.41, 7.247], [0.738, 3.684, 7.829], [-0.086, 10.868, 7.829], [6.723, 1.484, 7.934], [5.898, 8.668, 7.934], [0.332, 6.184, 8.036], [-0.492, 13.368, 8.036], [4.383, 2.569, 8.097], [3.559, 9.754, 8.097], [2.993, 4.809, 8.265], [2.168, 11.994, 8.265], [4.981, 6.298, 8.513], [4.156, 13.482, 8.513], [2.007, 1.771, 8.852], [1.182, 8.956, 8.852], [5.892, 4.117, 9.506], [5.06, 11.308, 9.505], [2.073, 6.792, 9.929], [1.25, 13.977, 9.94], [4.921, 1.116, 10.094], [4.089, 8.302, 10.107], [-0.496, 6.916, 10.33], [-1.322, 14.102, 10.348], [3.514, 3.322, 10.26], [2.664, 10.497, 10.267], [1.182, 4.41, 10.401], [0.355, 11.598, 10.389], [-0.08, 2.24, 10.686], [-0.907, 9.417, 10.643], [4.079, 5.688, 11.041], [3.24, 12.86, 11.06], [2.189, 1.699, 11.66], [1.363, 8.838, 11.702], [6.312, 5.184, 12.182], [5.449, 12.327, 12.179], [5.09, 2.945, 12.176], [4.199, 10.098, 12.182], [6.715, 0.509, 12.628], [5.916, 7.726, 12.652], [2.817, 4.02, 12.563], [1.992, 11.217, 12.617], [1.411, 6.169, 12.513], [0.542, 13.29, 12.539], [4.225, 0.473, 12.531], [3.437, 7.65, 12.599], [0.408, 3.288, 13.167], [-0.385, 10.401, 13.056], [7.526, 12.074, 15.244], [4.0, 14.237, 15.33], [7.241, 15.402, 14.425], [3.389, 17.356, 14.987], [7.885, 19.687, 15.094], [4.667, 9.744, 14.966], [2.911, 11.81, 16.785], [5.989, 13.827, 17.634], [0.761, 16.133, 17.355], [5.786, 18.242, 16.641], [3.77, 21.064, 15.294], [8.015, 8.247, 14.709], [1.962, 8.534, 19.964], [5.303, 10.928, 19.964], [1.412, 13.323, 19.964], [4.753, 15.718, 19.964], [0.863, 18.113, 19.964], [4.204, 20.508, 19.964], [7.713, 10.928, 21.577], [3.823, 13.323, 21.577], [7.164, 15.718, 21.577], [3.273, 18.113, 21.577], [6.614, 20.508, 21.577], [4.372, 8.534, 21.577], [2.892, 10.928, 23.976], [6.233, 13.323, 23.976], [2.343, 15.718, 23.976], [5.684, 18.113, 23.976], [1.793, 20.508, 23.976], [6.783, 8.534, 23.976], [1.962, 8.534, 25.588], [5.303, 10.928, 25.588], [1.412, 13.323, 25.588], [4.753, 15.718, 25.588], [0.863, 18.113, 25.588], [4.204, 20.508, 25.588]]}, "structure_relaxed_by_DFT": {"cell_angstrom": [[7.231, 0.0, 0.0], [-1.649, 14.369, 0.0], [0.0, 0.0, 31.088]], "elements": ["Mo", "Mo", "Si", "Si", "Mo", "Mo", "Mo", "Mo", "Si", "Si", "Mo", "Mo", "Si", "Si", "Mo", "Mo", "Mo", "Mo", "Si", "Si", "Mo", "Mo", "Mo", "Mo", "Si", "Si", "Mo", "Mo", "Si", "Si", "Mo", "Mo", "Mo", "Mo", "Si", "Si", "Mo", "Mo", "Mo", "Mo", "Si", "Si", "Mo", "Mo", "Si", "Si", "Mo", "Mo", "Mo", "Mo", "Si", "Si", "Mo", "Mo", "Mo", "Mo", "Si", "Si", "Mo", "Mo", "Si", "Si", "Mo", "Mo", "Bi", "Bi", "Bi", "Bi", "Bi", "Bi", "Bi", "Bi", "Bi", "Bi", "Bi", "Bi", "Bi", "Bi", "Bi", "Bi", "Bi", "Bi", "Bi", "Bi", "Bi", "Bi", "Bi", "Bi", "Bi", "Bi", "Bi", "Bi", "Bi", "Bi", "Bi", "Bi", "Bi", "Bi", "Bi", "Bi"], "positions_angstrom": [[0.215, 2.797, 5.5], [-0.61, 9.981, 5.5], [3.582, 5.387, 5.701], [2.758, 12.571, 5.701], [5.658, 6.907, 6.023], [4.833, 14.091, 6.023], [1.06, 5.315, 5.846], [0.235, 12.499, 5.846], [5.086, 1.884, 5.702], [4.262, 9.068, 5.702], [2.802, 2.996, 6.24], [1.978, 10.18, 6.24], [1.584, 0.743, 6.118], [0.76, 7.928, 6.118], [5.663, 4.274, 6.687], [4.839, 11.458, 6.687], [3.82, 0.226, 7.247], [2.996, 7.41, 7.247], [0.738, 3.684, 7.829], [-0.086, 10.868, 7.829], [6.723, 1.484, 7.934], [5.898, 8.668, 7.934], [0.332, 6.184, 8.036], [-0.492, 13.368, 8.036], [4.383, 2.569, 8.097], [3.559, 9.754, 8.097], [2.993, 4.809, 8.265], [2.168, 11.994, 8.265], [4.981, 6.298, 8.513], [4.156, 13.482, 8.513], [2.007, 1.771, 8.852], [1.182, 8.956, 8.852], [5.89, 4.108, 9.521], [5.047, 11.301, 9.524], [2.05, 6.775, 9.88], [1.22, 13.948, 9.908], [4.871, 1.073, 10.076], [4.054, 8.273, 10.095], [-0.514, 6.908, 10.329], [-1.337, 14.082, 10.338], [3.507, 3.301, 10.264], [2.653, 10.474, 10.269], [1.152, 4.381, 10.397], [0.323, 11.554, 10.403], [-0.136, 2.2, 10.671], [-0.954, 9.388, 10.652], [4.025, 5.659, 11.045], [3.198, 12.826, 11.064], [2.164, 1.665, 11.648], [1.334, 8.802, 11.691], [6.288, 5.148, 12.136], [5.445, 12.305, 12.153], [5.078, 2.909, 12.201], [4.19, 10.065, 12.197], [6.646, 0.461, 12.601], [5.88, 7.666, 12.644], [2.849, 3.995, 12.585], [1.976, 11.16, 12.596], [1.41, 6.137, 12.452], [0.554, 13.278, 12.507], [4.203, 0.457, 12.554], [3.426, 7.633, 12.604], [0.477, 3.3, 13.042], [-0.405, 10.376, 13.055], [7.654, 12.023, 15.181], [3.839, 14.272, 15.348], [7.052, 15.381, 14.377], [3.366, 17.608, 15.035], [7.725, 19.55, 15.104], [4.662, 9.704, 14.986], [2.965, 11.653, 16.797], [6.058, 13.571, 17.341], [1.0, 15.881, 17.111], [5.8, 18.0, 16.884], [3.628, 20.973, 15.314], [7.953, 8.188, 14.663], [2.117, 8.545, 19.45], [5.458, 10.94, 19.45], [1.567, 13.335, 19.45], [4.908, 15.73, 19.45], [1.018, 18.124, 19.45], [4.358, 20.519, 19.45], [7.868, 10.94, 21.063], [3.978, 13.335, 21.063], [7.319, 15.73, 21.063], [3.428, 18.124, 21.063], [6.769, 20.519, 21.063], [4.527, 8.546, 21.063], [3.047, 10.94, 23.461], [6.388, 13.335, 23.461], [2.498, 15.73, 23.461], [5.838, 18.124, 23.461], [1.948, 20.519, 23.461], [6.938, 8.545, 23.461], [2.117, 8.545, 25.074], [5.458, 10.94, 25.074], [1.567, 13.335, 25.074], [4.908, 15.73, 25.074], [1.018, 18.124, 25.074], [4.358, 20.519, 25.074]]}, "work_of_adhesion_is_capped": "The calculated work to part is larger than the metal's own work of cohesion, so the work of adhesion is the latter. The work to part is the interface's, and a margin of under about 0.1 J/m² doesn't settle which would break first.", "notes_on_the_results": {"warnings": ["The first layer's atoms have moved sideways against one another by 1.0 Å in rms, so that layer has turned or rearranged under the rest of the film, and the results are for that structure. In PET-MAD this placing takes 1.44 J/m² to part, against a median of 1.33 for all 16.", "Relaxed from where they part, the two sides would give 1.98 J/m². The work to part is less, since a side lies lower when it's relaxed as it was first made.", "In every placing that PET-MAD tried, some atom left its layer, so this interface is not abrupt."]}, "run_times": ["search of a film's placings with PET-MAD (100 atoms): 79 s on 16 vCPUs (Intel Xeon).", "r²SCAN+rVV10 relaxation of a slab, 6 runs (36 to 100 atoms): 48 to 1,035 s each on 16 vCPUs (AMD EPYC, Intel Xeon)."]}